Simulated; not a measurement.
{"molecule": "ZrOBr2", "what": "How dibromooxozirconium ionises, takes up an electron and breaks into ions, in the gas", "formula": "Br2OZr", "about": "Each species is calculated as one molecule in vacuum, in its lowest form found. Molecules are chosen to fill series, and some have never been made.", "series": ["The ions of MOBr2, in the gas", "The ions of Zr(O)X2, in the gas", "The ions of ZrOBrₙ, in the gas", "Ions by the loss of O from MOBr2, in the gas", "Ions by the loss of O from Zr(O)X2, in the gas", "Ions by the loss of O from ZrOBrₙ, in the gas", "Ions by the loss of Br from MOBr2, in the gas", "Ions by the loss of X from Zr(O)X2, in the gas"], "method": {"program": "PySCF 2.15.1, with density fitting. Our own code converges most of its orbitals, by direct minimisation, moves the atoms, and does some of its sums in a faster order.", "structures": "Relaxed in ωB97X-D3(BJ) and def2-TZVP (def2-SVP on C and H past 12 atoms), with core potentials beyond Kr, and with diffuse s and p functions for an anion. Differences of its forces gave the harmonic vibrations. Hirshfeld's charges and spins rest on spherical, spin-restricted Hartree–Fock atoms in their ground configurations, with fractional fillings.", "search": "A neutral's shapes, conformers and spins were searched with the learned potential OrbMol-v2, and then with DFT. Each ion was relaxed in its likely spins, first in def2-SVP, from the neutral's structure, from forms that the potential proposed and, with up to 8 atoms, from stretched and bent ones. It's the lowest form that any start reached, even if its bonds changed. Other isomers weren't searched for, and may lie lower.", "energies": "Differences of single points on those structures, with all electrons and scalar relativity (X2C), in x2c-TZVPPall with diffuse s, p and d functions (on H, x2c-TZVPall with a diffuse s). Each electronic state is the lowest found in ωB97X-D3(BJ), and the other methods start from it. Open shells are unrestricted, and so is a singlet where that was found to lower it. The main method is ωB97M-V, whose VV10 term is added after convergence, and B2GP-PLYP is a double hybrid. Each species has the spin that is lowest in ωB97M-V, unless all three other functionals put another lower. PBE0, and r²SCAN more so, tend to spread a hole or an extra electron too widely, which makes such ions too stable. An anion counts only if it holds its electron, in ωB97M-V and at its own structure, since the energy of one that doesn't depends on the basis.", "CCSD(T)": "On BHandHLYP's determinant of the same state, in x2c-QZVPPall with diffuse s to f functions (on H, x2c-TZVPPall with diffuse s and p). The empty orbitals are cut to the natural ones with fillings over about 10⁻⁴, and MP2 adds the rest. The valence is correlated, with the outer core of groups 1 to 12 and the filled d shell of groups 13 and 14. It isn't extrapolated to a complete basis.", "shared_terms": "Every method's value includes the same spin–orbit shift, from two-component X2C with Boettger's screening, in a split-valence basis, with 30% exact and 70% non-collinear Slater exchange, whose spin part is scaled where a transition metal's spin would otherwise change. In tests that scaling itself lowered a state by up to 0.14 eV (2% of an ionisation energy), and which states had it isn't recorded. The shift can also miss much of a degenerate level's lowering, which matters most in small radicals of heavy metals. Adiabatic values and thresholds are for 0 K, with the same unscaled zero-point energies. Vertical ones have none. An affinity is positive where the anion lies below the neutral.", "neutrals_whose_search_was_refined_in_PBE0-D3(BJ)_in_dft": ["ZrBr2"]}, "checks_against_measurements": ["On 24 measured vertical ionisation energies of transition metals' compounds (d⁰ and d¹⁰ halides and oxides, metallocenes and two carbonyls), ωB97M-V is off by a mean of 0.22 eV (2.3%), which passes the limit of 5% that was set beforehand, as do its trends. It had no case like this one, so this counts as unchecked.", "On 23 measured adiabatic ionisation energies of transition metals' compounds (small oxides, carbonyls, Cp compounds and three monofluorides), ωB97M-V is off by a mean of 0.22 eV (2.9%), which passes the limit of 5% that was set beforehand, as do its trends. It had no case like this one, so this counts as unchecked.", "On 36 measured adiabatic electron affinities of transition metals' compounds (mostly oxides and carbonyls, with only two halides), ωB97M-V is off by a mean of 0.20 eV (9.8%), which passes the limit of 12% that was set beforehand, as do its trends. It had no case like this one, so this counts as unchecked.", "On 14 measured vertical detachment energies (two thirds of them of metal halides' closed-shell anions), ωB97M-V is off by a mean of 0.13 eV (2.7%), but that is too few to judge. It gave no value for 1 more. Its mean signed error is -2.0%, and its largest is 0.22 eV. Its differences between related molecules are 17% off, and 5 of the 5 that are clearly not zero have the right sign. The other methods' mean errors are PBE0-D3(BJ) 11.1% on 14, r²SCAN-D4 15.0% on 14, B2GP-PLYP-D3(BJ) 5.4% on 14, CCSD(T) 1.2% on 14.", "On 16 measured thresholds of dissociative ionisation (of halomethanes, three hydrides and three carbonyls), ωB97M-V is off by a mean of 0.25 eV (2.1%), which passes the limit of 3% that was set beforehand, as do its trends. It had no case like this one, so this counts as unchecked.", "Vertical affinities and the other thresholds have no check of their own."], "check_of_the_search": "120 of these molecules, of up to 25 atoms, were drawn at random and calculated again from other starts, with twice the search. Of 63 main-group ones, 59 kept their ionisation energies and adiabatic affinity within 0.05 eV (about 0.5% of an ionisation energy), and in 1 a value changed by over 0.2 eV or only one search found the ion. Of 57 with a transition metal, 54 kept their ionisation energies and adiabatic affinity within 0.05 eV (about 0.5% of an ionisation energy), and in none a value changed by over 0.2 eV or only one search found the ion.", "check_in_a_second_code": "Psi4 1.11 repeated ωB97M-V's single points for 56 small molecules drawn at random, from its own first guess and with no search for the electronic state. Of 99 adiabatic ionisation energies and affinities, 88 agree within 0.02 eV (about 0.2% of an ionisation energy, or 1% of an affinity), and 9 differ by over 0.1 eV. In 8 of those Psi4's total energies are the higher, as they would be if it stopped in a higher state. The median difference is 0.3 meV. ", "doubts": ["Some of these results are doubtful; see the notes after them."], "ionisation": {"vertical_ionisation_energy": {"eV": {"ωB97M-V": 10.92, "PBE0-D3(BJ)": 10.48, "r²SCAN-D4": 10.24, "B2GP-PLYP-D3(BJ)": 11.34, "CCSD(T)": 10.99}, "agreement": "They agree on its sign, and span 1.10 eV (10% of ωB97M-V's).", "of_which_eV": {"spin–orbit": -0.05}}, "adiabatic_ionisation_energy": {"eV": {"ωB97M-V": 10.09, "PBE0-D3(BJ)": 9.92, "r²SCAN-D4": 9.9, "B2GP-PLYP-D3(BJ)": 10.03, "CCSD(T)": 10.16}, "agreement": "They agree on its sign, and span 0.26 eV (3% of ωB97M-V's).", "of_which_eV": {"zero-point": 0.01, "spin–orbit": -0.02}}, "the_ion's_relaxation_from_the_neutral's_structure_in_ωB97M-V_eV": -0.87, "the_orbital_that_is_emptied_in_ωB97M-V": {"percent_on": {"Br 4p": 85, "O 2p": 13}, "rms_radius_Å": 1.9, "without_that_electron_it_is_a": "doublet"}}, "attachment": {"vertical_electron_affinity": {"eV": {"ωB97M-V": 1.95, "PBE0-D3(BJ)": 2.0, "r²SCAN-D4": 2.02, "B2GP-PLYP-D3(BJ)": 1.92, "CCSD(T)": 1.98}, "agreement": "They agree on its sign, and span 0.10 eV (5% of ωB97M-V's).", "of_which_eV": {"spin–orbit": 0.0}}, "adiabatic_electron_affinity": {"eV": {"ωB97M-V": 2.12, "PBE0-D3(BJ)": 2.15, "r²SCAN-D4": 2.21, "B2GP-PLYP-D3(BJ)": 2.11, "CCSD(T)": 2.17}, "agreement": "They agree on its sign, and span 0.10 eV (5% of ωB97M-V's).", "of_which_eV": {"zero-point": 0.01, "spin–orbit": 0.0}}, "anion's_vertical_detachment_energy": {"eV": {"ωB97M-V": 2.24, "PBE0-D3(BJ)": 2.27, "r²SCAN-D4": 2.29, "B2GP-PLYP-D3(BJ)": 2.17, "CCSD(T)": 2.22}, "agreement": "They agree on its sign, and span 0.12 eV (5% of ωB97M-V's).", "of_which_eV": {"spin–orbit": 0.0}}, "the_ion's_relaxation_from_the_neutral's_structure_in_ωB97M-V_eV": -0.16, "the_extra_electron's_orbital_in_the_relaxed_anion_in_ωB97M-V": {"percent_on": {"Zr 4d": 65, "Zr 5s": 31}, "rms_radius_Å": 1.8, "without_that_electron_it_is_a": "singlet"}}, "breaking": {"a_threshold_is": "The least energy that an electron has to bring, for two parts at rest in their lowest forms. An ion can appear later than that, since no barrier or rate of breaking is calculated, and attachment happens only at the molecule's resonances, which aren't calculated either. A negative threshold means that the step gives out energy. To break a bond into neutrals or an ion pair, an electron usually has to excite the molecule first, which can take several eV more than the energy given. Only the breaks that are listed were calculated, and another, such as one within a ligand or the loss of H2 or HX, may need less.", "breaks": [{"parts": [{"species": "ZrBr2", "name": "zirconium dibromide", "spins": {"ZrBr2": "triplet", "ZrBr2⁺": "doublet", "ZrBr2⁻": "doublet"}, "in_ωB97M-V_eV": {"adiabatic ionisation energy": 7.15, "adiabatic electron affinity": 1.64}}, {"species": "O", "name": "oxygen atom", "spins": {"O": "triplet", "O⁺": "quartet", "O⁻": "doublet"}, "in_ωB97M-V_eV": {"adiabatic ionisation energy": 13.79, "adiabatic electron affinity": 1.47}}], "thresholds": [{"bond dissociation energy at 0 K": "ZrOBr2 → ZrBr2 + O", "eV": {"ωB97M-V": 7.56, "PBE0-D3(BJ)": 7.39, "r²SCAN-D4": 7.58, "B2GP-PLYP-D3(BJ)": 7.72, "CCSD(T)": 7.73}, "agreement": "They agree on its sign, and span 0.34 eV (4% of ωB97M-V's).", "of_which_eV": {"zero-point": -0.08, "spin–orbit": -0.01}}, {"dissociative ionisation": "e⁻ + ZrOBr2 → ZrBr2⁺ + O + 2 e⁻", "eV": {"ωB97M-V": 14.71, "PBE0-D3(BJ)": 14.51, "r²SCAN-D4": 14.68, "B2GP-PLYP-D3(BJ)": 14.83, "CCSD(T)": 14.9}, "agreement": "They agree on its sign, and span 0.39 eV (3% of ωB97M-V's).", "of_which_eV": {"zero-point": -0.07, "spin–orbit": -0.01}, "dissociation_energy_of_ZrOBr2⁺_into_these_in_ωB97M-V_eV": 4.62}, {"dissociative ionisation": "e⁻ + ZrOBr2 → ZrBr2 + O⁺ + 2 e⁻", "eV": {"ωB97M-V": 21.35, "PBE0-D3(BJ)": 21.22, "r²SCAN-D4": 21.27, "B2GP-PLYP-D3(BJ)": 21.36, "CCSD(T)": 21.23}, "agreement": "They agree on its sign, and span 0.14 eV (1% of ωB97M-V's).", "of_which_eV": {"zero-point": -0.08, "spin–orbit": -0.01}, "dissociation_energy_of_ZrOBr2⁺_into_these_in_ωB97M-V_eV": 11.26}, {"dissociative attachment": "e⁻ + ZrOBr2 → ZrBr2⁻ + O", "eV": {"ωB97M-V": 5.92, "PBE0-D3(BJ)": 6.05, "r²SCAN-D4": 6.39, "B2GP-PLYP-D3(BJ)": 6.18, "CCSD(T)": 6.07}, "agreement": "They agree on its sign, and span 0.47 eV (8% of ωB97M-V's).", "of_which_eV": {"zero-point": -0.08, "spin–orbit": -0.03}, "dissociation_energy_of_ZrOBr2⁻_into_these_in_ωB97M-V_eV": 8.04}, {"dissociative attachment": "e⁻ + ZrOBr2 → ZrBr2 + O⁻", "eV": {"ωB97M-V": 6.09, "PBE0-D3(BJ)": 6.02, "r²SCAN-D4": 6.09, "B2GP-PLYP-D3(BJ)": 6.34, "CCSD(T)": 6.33}, "agreement": "They agree on its sign, and span 0.32 eV (5% of ωB97M-V's).", "of_which_eV": {"zero-point": -0.08, "spin–orbit": -0.01}, "dissociation_energy_of_ZrOBr2⁻_into_these_in_ωB97M-V_eV": 8.22}, {"ion pair": "e⁻ + ZrOBr2 → ZrBr2⁺ + O⁻ + e⁻", "eV": {"ωB97M-V": 13.24, "PBE0-D3(BJ)": 13.15, "r²SCAN-D4": 13.19, "B2GP-PLYP-D3(BJ)": 13.46, "CCSD(T)": 13.51}, "agreement": "They agree on its sign, and span 0.36 eV (3% of ωB97M-V's).", "of_which_eV": {"zero-point": -0.07, "spin–orbit": -0.01}}]}, {"parts": [{"species": "ZrOBr", "name": "bromooxozirconium", "spins": {"ZrOBr": "doublet", "ZrOBr⁺": "singlet", "ZrOBr⁻": "singlet"}, "in_ωB97M-V_eV": {"adiabatic ionisation energy": 7.1, "adiabatic electron affinity": 1.58}}, {"species": "Br", "name": "bromine atom", "spins": {"Br": "doublet", "Br⁺": "triplet", "Br⁻": "singlet"}, "in_ωB97M-V_eV": {"adiabatic ionisation energy": 11.71, "adiabatic electron affinity": 3.23}}], "thresholds": [{"bond dissociation energy at 0 K": "ZrOBr2 → ZrOBr + Br", "eV": {"ωB97M-V": 4.39, "PBE0-D3(BJ)": 4.37, "r²SCAN-D4": 4.4, "B2GP-PLYP-D3(BJ)": 4.47, "CCSD(T)": 4.42}, "agreement": "They agree on its sign, and span 0.10 eV (2% of ωB97M-V's).", "of_which_eV": {"zero-point": -0.03, "spin–orbit": -0.15}}, {"dissociative ionisation": "e⁻ + ZrOBr2 → ZrOBr⁺ + Br + 2 e⁻", "eV": {"ωB97M-V": 11.5, "PBE0-D3(BJ)": 11.53, "r²SCAN-D4": 11.56, "B2GP-PLYP-D3(BJ)": 11.57, "CCSD(T)": 11.55}, "agreement": "They agree on its sign, and span 0.07 eV (1% of ωB97M-V's).", "of_which_eV": {"zero-point": -0.02, "spin–orbit": -0.15}, "dissociation_energy_of_ZrOBr2⁺_into_these_in_ωB97M-V_eV": 1.41}, {"dissociative ionisation": "e⁻ + ZrOBr2 → ZrOBr + Br⁺ + 2 e⁻", "eV": {"ωB97M-V": 16.1, "PBE0-D3(BJ)": 16.12, "r²SCAN-D4": 16.21, "B2GP-PLYP-D3(BJ)": 16.14, "CCSD(T)": 16.1}, "agreement": "They agree on its sign, and span 0.11 eV (1% of ωB97M-V's).", "of_which_eV": {"zero-point": -0.03, "spin–orbit": -0.2}, "dissociation_energy_of_ZrOBr2⁺_into_these_in_ωB97M-V_eV": 6.01}, {"dissociative attachment": "e⁻ + ZrOBr2 → ZrOBr⁻ + Br", "eV": {"ωB97M-V": 2.81, "PBE0-D3(BJ)": 2.86, "r²SCAN-D4": 2.91, "B2GP-PLYP-D3(BJ)": 2.97, "CCSD(T)": 2.68}, "agreement": "They agree on its sign, and span 0.29 eV (10% of ωB97M-V's).", "of_which_eV": {"zero-point": -0.04, "spin–orbit": -0.17}, "dissociation_energy_of_ZrOBr2⁻_into_these_in_ωB97M-V_eV": 4.93}, {"dissociative attachment": "e⁻ + ZrOBr2 → ZrOBr + Br⁻", "eV": {"ωB97M-V": 1.16, "PBE0-D3(BJ)": 1.11, "r²SCAN-D4": 1.07, "B2GP-PLYP-D3(BJ)": 1.23, "CCSD(T)": 1.16}, "agreement": "They agree on its sign, and span 0.16 eV (14% of ωB97M-V's).", "of_which_eV": {"zero-point": -0.03, "spin–orbit": 0.01}, "dissociation_energy_of_ZrOBr2⁻_into_these_in_ωB97M-V_eV": 3.29}, {"ion pair": "e⁻ + ZrOBr2 → ZrOBr⁺ + Br⁻ + e⁻", "eV": {"ωB97M-V": 8.27, "PBE0-D3(BJ)": 8.26, "r²SCAN-D4": 8.24, "B2GP-PLYP-D3(BJ)": 8.33, "CCSD(T)": 8.29}, "agreement": "They agree on its sign, and span 0.09 eV (1% of ωB97M-V's).", "of_which_eV": {"zero-point": -0.02, "spin–orbit": 0.0}}]}], "notes": ["In ωB97M-V the lowest dissociative ionisation here is e⁻ + ZrOBr2 → ZrOBr⁺ + Br + 2 e⁻, at 11.50 eV. It's the lowest in the other methods too.", "In ωB97M-V the lowest dissociative attachment here is e⁻ + ZrOBr2 → ZrOBr + Br⁻, at 1.16 eV. It's the lowest in the other methods too."]}, "structures": [{"species": "ZrOBr2", "spin": "singlet", "starts_relaxed": {"by the learned potential": 16, "by DFT": 5}, "in_ωB97X-D3(BJ)": {"parts": [{"part": "Zr", "count": 1, "Hirshfeld_charge_e": 0.85}, {"part": "O", "count": 1, "distances_Å": {"Zr–O": 1.717}, "Hirshfeld_charge_e": -0.44}, {"part": "Br", "count": 2, "distances_Å": {"Zr–Br": 2.521}, "Hirshfeld_charge_e": -0.2}], "angles_degrees": {"Br–Zr–Br": [127], "Br–Zr–O": [115]}, "zero_point_energy_eV": 0.117, "harmonic_wavenumbers_cm⁻¹": "27 72 176 250 348 1012", "atoms_Å": "Zr 0.000 0.000 0.000; O -0.535 0.095 -1.629; Br 1.674 1.763 0.664; Br -1.485 -1.352 1.524"}}, {"species": "ZrOBr2⁺", "spin": "doublet", "⟨S²⟩_in_ωB97M-V": 0.76, "starts_relaxed": {"by the learned potential": 20, "by DFT": 9}, "in_ωB97X-D3(BJ)": {"parts": [{"part": "Zr", "count": 1, "Hirshfeld_charge_e": 1.09, "Hirshfeld_spin": 0.0}, {"part": "O", "count": 1, "distances_Å": {"Zr–O": 1.686}, "Hirshfeld_charge_e": -0.34, "Hirshfeld_spin": 0.0}, {"part": "Br", "count": 2, "distances_Å": {"Zr–Br": 2.563}, "Hirshfeld_charge_e": 0.13, "Hirshfeld_spin": 0.5}], "angles_degrees": {"Br–Zr–Br": [69], "Br–Zr–O": [109]}, "zero_point_energy_eV": 0.123, "harmonic_wavenumbers_cm⁻¹": "124 133 152 219 297 1067", "atoms_Å": "Zr 0.000 0.000 0.000; O -0.997 0.703 -1.164; Br 0.776 1.807 1.644; Br -1.280 -0.151 2.216"}}, {"species": "ZrOBr2⁻", "spin": "doublet", "⟨S²⟩_in_ωB97M-V": 0.75, "starts_relaxed": {"by the learned potential": 20, "by DFT": 8}, "in_ωB97X-D3(BJ)": {"parts": [{"part": "Zr", "count": 1, "Hirshfeld_charge_e": 0.29, "Hirshfeld_spin": 0.95}, {"part": "O", "count": 1, "distances_Å": {"Zr–O": 1.758}, "Hirshfeld_charge_e": -0.55, "Hirshfeld_spin": 0.0}, {"part": "Br", "count": 2, "distances_Å": {"Zr–Br": 2.614}, "Hirshfeld_charge_e": -0.37, "Hirshfeld_spin": 0.03}], "angles_degrees": {"Br–Zr–Br": [129], "Br–Zr–O": [115, 116]}, "zero_point_energy_eV": 0.104, "harmonic_wavenumbers_cm⁻¹": "42 59 160 200 290 927", "atoms_Å": "Zr 0.000 0.000 0.000; O -0.359 -0.057 -1.721; Br 1.806 1.750 0.715; Br -1.410 -1.606 1.506"}}], "notes_on_the_results": {"doubts": ["CCSD(T) is unsure, since its triples move it by 0.62 eV for e⁻ + ZrOBr2 → ZrBr2 + O⁺ + 2 e⁻.", "The methods disagree on the spin of ZrBr2⁻: the quartet is lower in PBE0-D3(BJ) and r²SCAN-D4, by up to 0.22 eV. The relaxed ZrBr2⁻ is taken as the doublet in every method.", "In ωB97M-V, ZrOBr⁻ is a mixture of spins (⟨S²⟩ is 0.29, against 0.00 for a pure singlet), and no energy is corrected for that.", "In B2GP-PLYP-D3(BJ), ZrOBr2⁺ at the neutral's structure slid away from the electronic state that it started in."]}, "run_times": ["search over shapes, conformers and spins, with the learned potential OrbMol-v2, 2 runs (3 to 4 atoms): 12 to 15 s each on 4 vCPUs (AMD EPYC).", "ωB97X-D3(BJ) relaxations of a neutral species, with its vibrations, and its single points in four functionals and with spin–orbit coupling, and its ions at that structure, its Hartree–Fock orbitals and its dipole in small fields, in PySCF, 5 runs (1 to 4 atoms): 18 to 858 s each on 4 vCPUs (AMD EPYC).", "CCSD(T) in a quadruple-zeta basis, in PySCF, 12 runs (3 to 4 atoms): 33 to 982 s each on 8 vCPUs (AMD EPYC, Intel Xeon).", "search over the ions' shapes, conformers and spins, with the learned potential OrbMol-v2, 3 runs (3 to 4 atoms): 19 to 27 s each on 4 vCPUs (AMD EPYC, Intel Xeon).", "ωB97X-D3(BJ) relaxations of a cation, with its vibrations, and its single points in four functionals and with spin–orbit coupling, in PySCF, 5 runs (1 to 4 atoms): 7 to 804 s each on 4 vCPUs (AMD EPYC, Intel Xeon).", "ωB97X-D3(BJ) relaxations of an anion, with its vibrations, and its single points in four functionals and with spin–orbit coupling, in PySCF, 5 runs (1 to 4 atoms): 10 to 1,510 s each on 4 vCPUs (AMD EPYC, Intel Xeon).", "CCSD(T) in a quadruple-zeta basis, in PySCF, 6 runs (1 atoms): 5 to 16 s each on 4 vCPUs (AMD EPYC)."]}